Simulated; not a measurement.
{"material": "Pnma NiGe(001) on Fm-3m YSb(100)", "family": "joints between two conductors", "design": {"substrate": "YSb", "film": "NiGe", "fit": 1}, "method": "One abrupt interface between two stoichiometric slabs in vacuum, at 0 K, with the film strained to the substrate. Indices are on the axes of each space group's standard setting. Each crystal was relaxed beforehand in r²SCAN+rVV10 in VASP. The learned potential PET-MAD ranked its faces and endings, and with D3 chose the arrangement, and but for magnetic metals and some other magnets set the film's thinning and inner displacements and each slab's far face, which DFT holds as they are. r²SCAN+rVV10 in our DFT code (PAW, 480 eV, dipole correction) relaxed up to 6 Å on each side of the interface, and the same atoms of each slab alone, for up to three pairs of endings. The values are those of the pair with the highest work of separation less the cost of its two cuts, which is the potential's less what the bare slabs gain in DFT.", "check_against_measurements": {"summary": "The works were compared with published values for 30 pairs. The 6 pairs of solid elements, whose values rest on estimated surface energies, were 0.27 J/m² off (root mean square), but the 24 of a metal on a carbide, nitride or boride, mostly measured as liquid drops and then raised by 28% (the median by which the solid metals' calculated surface energies exceed their liquids' measured surface tensions), were 1.3 J/m² too high on average, and their differences hardly beat predicting none (1.15 against 1.26 J/m²). The work functions of 41 faces, nearly all of elements, were 0.31 eV off, and 0.11 eV too low on average. Works between other compounds, and the distance, are unchecked. About a fifth of the library was added after this comparison: most of its magnets, ordered alloys and semimetals, every crystal of over 24 atoms, and those with Pr, Nd or a noble gas.", "properties": {"work of separation": {"bar": "missed, with an error in a change of 1.18 J/m², against a bar of 0.45 and 1.44 for predicting no change", "least_change_taken_as_resolved": "1.45 J/m²"}, "contact potential": {"bar": "missed, with an error in a change of 0.41 eV, against a bar of 0.30 and 0.82 for predicting no change", "least_change_taken_as_resolved": "0.45 eV"}}}, "warnings": ["Nothing tests how far the two crystals would react in time, or whether this interface could be grown. Other faces, endings or oxygen contents can give very different values."], "caution": "Some of these results are doubtful; see the notes after them.", "substrate": {"formula": "YSb", "space_group": "Fm-3m", "lattice_lengths_A": [6.192, 6.192, 6.192], "face": "(100)", "cells_in_the_ending": 1, "outer_planes_before_relaxing": "YSb, YSb at 3.1 Å", "on_the_relaxed_bare_face": "each element's outermost atom lies at a depth of 0.0 Å for Sb and 0.2 Å for Y", "bare_work_function_eV": 4.09}, "film": {"formula": "NiGe", "space_group": "Pnma", "lattice_lengths_A": [5.315, 3.426, 5.777], "face": "(001)", "cells_in_the_ending": 1, "outer_planes_before_relaxing": "Ge, Ni at 0.6 Å, Ni at 1.3 Å, Ge at 1.9 Å", "on_the_relaxed_bare_face": "each element's outermost atom lies at a depth of 0.0 Å for Ge and 0.8 Å for Ni", "note": "The lattice lengths are the unstrained crystal's, and the bare levels the strained film's.", "bare_work_function_eV": 4.55}, "fit": "8 cells of NiGe(001) on 8 of YSb(100), with [1-20] along [011], in 153.4 Å² and 192 atoms; the film is strained by +4.3% and +1.0% in the plane and −3.2% along its normal", "values": {"work_of_separation_J_per_m2": 1.2, "shortest_distance_across_A": 2.59, "contact_potential_eV": 0.45}, "standard_errors": {}, "definitions": {"work_of_separation_J_per_m2": "The energy to part the interface into two relaxed slabs, with the film still strained.", "shortest_distance_across_A": "The shortest distance between an atom of the substrate and one of the film.", "contact_potential_eV": "The film's work function less the substrate's, on the bare faces that join."}, "search": ["the learned potential PET-MAD, with D3's dispersion, relaxed 32 placings, and has a work of separation of 1.31 J/m² for this one", "YSb ends, before relaxing and in one cell of its face, in YSb, YSb at 3.1 Å", "NiGe ends, before relaxing and in one cell of its face, in Ge, Ni at 0.6 Å, Ni at 1.3 Å, Ge at 1.9 Å"], "other_endings": [], "bonding": "shortest distance across 2.59 Å (Ge–Sb, the film's atom first); contacts within 1.17 times their covalent radii and 0.7 Å of both atoms' shortest: Ge–Sb 3.9 per nm² at 2.59–2.89 Å, Ni–Sb 3.3 per nm² at 2.69–2.82 Å, Ge–Y 7.8 per nm² at 2.80–3.40 Å, Ni–Y 6.5 per nm² at 2.91–3.48 Å", "structure": {"cell_A": [[-8.757, 0.0, 0.0], [-4.379, -17.515, 0.0], [0.0, 0.0, 34.56]], "symbols": "Y Sb Y Sb Y Sb Y Sb Y Sb Y Sb Y Sb Y Sb Y Sb Y Sb Y Sb Y Sb Y Sb Y Sb Y Sb Y Sb Y Sb Y Sb Y Sb Y Sb Y Sb Y Sb Y Sb Y Sb Y Sb Y Sb Y Sb Y Sb Y Sb Y Sb Y Sb Y Sb Ge Ni Ni Ge Ge Ni Ni Ge Ge Ni Ni Ge Ge Ni Ni Ge Ge Ni Ni Ge Ge Ni Ni Ge Ge Ni Ni Ge Ge Ni Ni Ge Ge Ni Ni Ge Ge Ni Ni Ge Ge Ni Ni Ge Ge Ni Ni Ge Ge Ni Ni Ge Ge Ni Ni Ge Ge Ni Ni Ge Ge Ni Ni Ge Ge Ni Ni Ge Ge Ni Ni Ge Ge Ni Ni Ge Ge Ni Ni Ge Ge Ni Ni Ge Ge Ni Ni Ge Ge Ni Ni Ge Ge Ni Ni Ge Ge Ni Ni Ge Ge Ni Ni Ge Ge Ni Ni Ge Ge Ni Ni Ge Ge Ni Ni Ge Ge Ni Ni Ge Ge Ni Ni Ge Ge Ni Ni Ge", "substrate_atoms": 64, "positions_from_the_learned_potential_A": [[-6.57, -10.94, 6.83], [-8.76, -13.13, 6.58], [-8.76, -13.13, 9.74], [-6.57, -10.94, 9.82], [-6.54, -10.96, 12.97], [-8.75, -13.11, 12.89], [-8.67, -13.1, 16.09], [-6.53, -10.95, 16.22], [-6.57, -6.56, 6.83], [-8.76, -8.75, 6.58], [-8.76, -8.75, 9.74], [-6.57, -6.56, 9.82], [-6.55, -6.57, 12.85], [-8.72, -8.76, 12.79], [-8.85, -8.91, 15.8], [-6.76, -6.53, 15.9], [-6.57, -2.18, 6.83], [-8.76, -4.37, 6.58], [-8.76, -4.37, 9.74], [-6.57, -2.18, 9.82], [-6.6, -2.21, 12.92], [-8.77, -4.4, 12.92], [-8.84, -4.28, 16.11], [-6.4, -2.28, 16.05], [-10.95, -10.94, 6.83], [-4.38, -13.13, 6.58], [-4.38, -13.13, 9.74], [-10.95, -10.94, 9.82], [-10.95, -10.91, 12.74], [-4.36, -13.15, 12.79], [-4.44, -13.12, 15.79], [-10.97, -11.08, 15.64], [-2.19, -6.56, 6.83], [-4.38, -8.75, 6.58], [-4.38, -8.75, 9.74], [-2.19, -6.56, 9.82], [-2.19, -6.61, 12.97], [-4.4, -8.75, 13.0], [-4.38, -8.67, 16.39], [-2.12, -6.65, 16.19], [-2.19, -2.18, 6.83], [-4.38, -4.37, 6.58], [-4.38, -4.37, 9.74], [-2.19, -2.18, 9.82], [-2.15, -2.19, 12.87], [-4.36, -4.38, 12.8], [-4.31, -4.5, 15.81], [-2.23, -2.06, 15.9], [-6.57, -15.32, 6.83], [-8.76, -17.51, 6.58], [-8.76, -17.51, 9.74], [-6.57, -15.32, 9.82], [-6.6, -15.31, 12.79], [-4.39, -0.03, 12.86], [-8.69, -17.39, 15.96], [-6.44, -15.38, 15.76], [-10.95, -15.32, 6.83], [-4.38, -17.51, 6.58], [-4.38, -17.51, 9.74], [-10.95, -15.32, 9.82], [-10.89, -15.33, 12.92], [-13.11, -17.49, 12.88], [-13.0, -17.51, 15.99], [-10.9, -15.16, 16.05], [-5.33, -9.01, 27.98], [-5.8, -11.3, 27.51], [-7.38, -9.19, 26.94], [-6.98, -6.8, 26.51], [-6.35, -10.55, 25.32], [-5.96, -8.14, 24.86], [-7.58, -5.98, 24.18], [-7.96, -8.4, 23.63], [-5.35, -8.98, 22.6], [-5.71, -11.39, 22.06], [-7.39, -9.22, 21.38], [-6.98, -6.8, 20.87], [-6.44, -10.59, 19.81], [-5.78, -8.11, 19.36], [-7.73, -6.19, 18.55], [-7.8, -8.57, 18.43], [-8.07, -11.2, 27.98], [-8.54, -13.49, 27.51], [-10.11, -11.38, 26.94], [-9.72, -8.99, 26.51], [-9.08, -12.74, 25.32], [-8.7, -10.33, 24.86], [-10.31, -8.17, 24.18], [-10.7, -10.59, 23.63], [-8.07, -11.18, 22.62], [-8.46, -13.62, 21.99], [-10.04, -11.43, 21.41], [-9.73, -8.97, 20.82], [-8.9, -12.84, 19.67], [-8.88, -10.49, 19.24], [-10.19, -8.03, 18.45], [-10.93, -10.24, 18.1], [-3.14, -0.25, 27.98], [-3.61, -2.54, 27.51], [-5.19, -0.43, 26.94], [-9.17, -15.56, 26.51], [-4.16, -1.79, 25.32], [-8.15, -16.9, 24.86], [-9.77, -14.73, 24.18], [-10.15, -17.16, 23.63], [-3.12, -0.26, 22.62], [-3.49, -2.67, 21.98], [-5.07, -0.48, 21.4], [-9.24, -15.57, 20.8], [-3.93, -1.85, 19.66], [-8.4, -17.03, 19.15], [-9.78, -14.78, 18.51], [-10.56, -17.1, 18.17], [-10.81, -13.38, 27.98], [-11.27, -15.68, 27.51], [-4.09, -13.57, 26.94], [-3.7, -11.18, 26.51], [-11.82, -14.93, 25.32], [-11.44, -12.52, 24.86], [-4.29, -10.36, 24.18], [-4.68, -12.78, 23.63], [-10.8, -13.36, 22.59], [-11.21, -15.77, 22.06], [-4.02, -13.62, 21.3], [-3.64, -11.21, 20.91], [-11.81, -15.17, 19.71], [-11.09, -12.27, 19.25], [-4.44, -10.53, 18.69], [-4.41, -12.98, 18.68], [-5.88, -2.44, 27.98], [-6.35, -4.73, 27.51], [-7.92, -2.62, 26.94], [-7.53, -0.23, 26.51], [-6.89, -3.98, 25.32], [-6.51, -1.58, 24.86], [-12.5, -16.92, 24.18], [-8.51, -1.84, 23.63], [-5.86, -2.42, 22.57], [-6.26, -4.83, 22.02], [-7.89, -2.74, 21.39], [-7.44, -0.31, 21.01], [-6.89, -4.12, 19.71], [-6.29, -1.68, 19.52], [-12.73, -17.34, 18.84], [-8.18, -2.07, 18.23], [-4.79, -15.57, 27.98], [-0.87, -0.36, 27.51], [-6.83, -15.76, 26.94], [-6.43, -13.37, 26.51], [-5.8, -17.11, 25.32], [-5.41, -14.71, 24.86], [-7.03, -12.55, 24.18], [-7.41, -14.97, 23.63], [-4.82, -15.55, 22.58], [-0.79, -0.48, 22.01], [-6.89, -15.82, 21.42], [-6.42, -13.36, 20.86], [-6.07, -17.13, 19.71], [-5.43, -14.88, 19.42], [-6.76, -12.5, 18.49], [-7.44, -14.98, 18.21], [-8.62, -4.63, 27.98], [-9.08, -6.92, 27.51], [-1.9, -4.81, 26.94], [-1.51, -2.42, 26.51], [-9.63, -6.17, 25.32], [-9.25, -3.77, 24.86], [-2.1, -1.6, 24.18], [-2.49, -4.03, 23.63], [-8.62, -4.63, 22.61], [-9.01, -7.03, 22.05], [-1.88, -4.84, 21.39], [-1.46, -2.46, 20.77], [-9.69, -6.19, 19.8], [-9.22, -3.91, 19.19], [-1.75, -1.53, 18.45], [-2.53, -3.85, 18.13], [-2.6, -6.82, 27.98], [-3.06, -9.11, 27.51], [-4.64, -7.0, 26.94], [-4.24, -4.61, 26.51], [-3.61, -8.36, 25.32], [-3.23, -5.96, 24.86], [-4.84, -3.79, 24.18], [-5.22, -6.22, 23.63], [-2.6, -6.79, 22.62], [-2.98, -9.21, 22.02], [-4.6, -7.05, 21.41], [-4.21, -4.68, 20.86], [-3.51, -8.44, 19.75], [-3.3, -6.1, 19.21], [-4.8, -3.85, 18.67], [-5.41, -6.08, 18.19]], "relaxed_positions_A": [[-6.57, -10.94, 6.83], [-8.76, -13.13, 6.58], [-8.76, -13.13, 9.74], [-6.57, -10.94, 9.82], [-6.56, -10.98, 12.93], [-8.76, -13.14, 12.85], [-8.72, -13.18, 15.95], [-6.58, -11.07, 16.17], [-6.57, -6.56, 6.83], [-8.76, -8.75, 6.58], [-8.76, -8.75, 9.74], [-6.57, -6.56, 9.82], [-6.57, -6.59, 12.87], [-8.74, -8.78, 12.8], [-8.87, -8.97, 15.82], [-6.76, -6.58, 15.94], [-6.57, -2.18, 6.83], [-8.76, -4.37, 6.58], [-8.76, -4.37, 9.74], [-6.57, -2.18, 9.82], [-6.59, -2.22, 12.9], [-8.78, -4.41, 12.93], [-8.83, -4.35, 16.15], [-6.42, -2.32, 16.04], [-10.95, -10.94, 6.83], [-4.38, -13.13, 6.58], [-4.38, -13.13, 9.74], [-10.95, -10.94, 9.82], [-10.96, -10.93, 12.77], [-4.36, -13.17, 12.81], [-4.45, -13.21, 15.85], [-11.02, -11.12, 15.7], [-2.19, -6.56, 6.83], [-4.38, -8.75, 6.58], [-4.38, -8.75, 9.74], [-2.19, -6.56, 9.82], [-2.19, -6.62, 12.96], [-4.41, -8.77, 12.97], [-4.46, -8.76, 16.27], [-2.14, -6.74, 16.19], [-2.19, -2.18, 6.83], [-4.38, -4.37, 6.58], [-4.38, -4.37, 9.74], [-2.19, -2.18, 9.82], [-2.17, -2.22, 12.87], [-4.37, -4.41, 12.85], [-4.31, -4.54, 15.88], [-2.2, -2.11, 15.94], [-6.57, -15.32, 6.83], [-8.76, -17.51, 6.58], [-8.76, -17.51, 9.74], [-6.57, -15.32, 9.82], [-6.59, -15.33, 12.8], [-4.38, -0.04, 12.86], [-8.7, -17.48, 15.96], [-6.48, -15.45, 15.78], [-10.95, -15.32, 6.83], [-4.38, -17.51, 6.58], [-4.38, -17.51, 9.74], [-10.95, -15.32, 9.82], [-10.91, -15.35, 12.9], [-13.12, -17.52, 12.89], [-13.0, -17.55, 15.99], [-10.89, -15.23, 16.05], [-5.34, -8.97, 28.02], [-5.81, -11.27, 27.55], [-7.39, -9.16, 26.98], [-6.99, -6.77, 26.55], [-6.36, -10.51, 25.36], [-5.97, -8.11, 24.9], [-7.59, -5.94, 24.22], [-7.97, -8.37, 23.66], [-5.35, -8.94, 22.63], [-5.73, -11.37, 22.11], [-7.38, -9.21, 21.42], [-6.96, -6.78, 20.88], [-6.42, -10.57, 19.79], [-5.77, -8.15, 19.43], [-7.7, -6.18, 18.57], [-7.74, -8.56, 18.35], [-8.08, -11.16, 28.02], [-8.54, -13.46, 27.55], [-10.12, -11.35, 26.98], [-9.73, -8.96, 26.55], [-9.09, -12.7, 25.36], [-8.71, -10.3, 24.9], [-10.32, -8.13, 24.22], [-10.71, -10.56, 23.66], [-8.08, -11.15, 22.65], [-8.48, -13.61, 22.0], [-10.05, -11.39, 21.45], [-9.72, -8.92, 20.83], [-8.97, -12.81, 19.7], [-8.86, -10.45, 19.3], [-10.13, -7.96, 18.47], [-10.88, -10.17, 18.1], [-3.15, -0.22, 28.02], [-3.62, -2.51, 27.55], [-5.2, -0.4, 26.98], [-9.18, -15.52, 26.55], [-4.17, -1.76, 25.36], [-8.16, -16.87, 24.9], [-9.78, -14.7, 24.22], [-10.16, -17.13, 23.66], [-3.13, -0.19, 22.65], [-3.49, -2.62, 22.03], [-5.1, -0.43, 21.45], [-9.24, -15.54, 20.8], [-3.95, -1.81, 19.69], [-8.4, -17.01, 19.18], [-9.81, -14.78, 18.54], [-10.54, -17.17, 18.17], [-10.82, -13.35, 28.02], [-11.28, -15.65, 27.55], [-4.1, -13.54, 26.98], [-3.71, -11.15, 26.55], [-11.83, -14.89, 25.36], [-11.44, -12.49, 24.9], [-4.3, -10.32, 24.22], [-4.69, -12.75, 23.66], [-10.82, -13.33, 22.62], [-11.21, -15.72, 22.09], [-4.06, -13.58, 21.34], [-3.65, -11.17, 21.0], [-11.85, -15.12, 19.72], [-11.15, -12.18, 19.3], [-4.32, -10.36, 18.85], [-4.49, -12.81, 18.71], [-5.89, -2.4, 28.02], [-6.36, -4.7, 27.55], [-7.93, -2.59, 26.98], [-7.54, -0.2, 26.55], [-6.9, -3.95, 25.36], [-6.52, -1.54, 24.9], [-12.51, -16.89, 24.22], [-8.52, -1.8, 23.66], [-5.87, -2.39, 22.59], [-6.27, -4.82, 22.05], [-7.91, -2.71, 21.43], [-7.46, -0.25, 21.03], [-6.9, -4.1, 19.72], [-6.32, -1.7, 19.64], [-12.73, -17.28, 18.87], [-8.18, -2.04, 18.27], [-4.79, -15.54, 28.02], [-0.88, -0.32, 27.55], [-6.84, -15.73, 26.98], [-6.44, -13.34, 26.55], [-5.81, -17.08, 25.36], [-5.42, -14.68, 24.9], [-7.04, -12.51, 24.22], [-7.42, -14.94, 23.66], [-4.82, -15.51, 22.61], [-0.79, -0.45, 22.04], [-6.86, -15.75, 21.45], [-6.45, -13.3, 20.88], [-6.08, -17.04, 19.7], [-5.46, -14.78, 19.4], [-6.88, -12.53, 18.53], [-7.47, -14.97, 18.18], [-8.63, -4.59, 28.02], [-9.09, -6.89, 27.55], [-1.91, -4.78, 26.98], [-1.52, -2.39, 26.55], [-9.64, -6.13, 25.36], [-9.26, -3.73, 24.9], [-2.11, -1.57, 24.22], [-2.5, -3.99, 23.66], [-8.63, -4.58, 22.66], [-8.99, -6.99, 22.08], [-1.88, -4.81, 21.42], [-1.47, -2.4, 20.8], [-9.64, -6.16, 19.83], [-9.23, -3.89, 19.25], [-1.76, -1.5, 18.53], [-2.5, -3.8, 18.15], [-2.61, -6.78, 28.02], [-3.07, -9.08, 27.55], [-4.65, -6.97, 26.98], [-4.25, -4.58, 26.55], [-3.62, -8.32, 25.36], [-3.23, -5.92, 24.9], [-4.85, -3.75, 24.22], [-5.23, -6.18, 23.66], [-2.59, -6.75, 22.65], [-2.97, -9.17, 22.05], [-4.58, -6.99, 21.44], [-4.22, -4.61, 20.91], [-3.45, -8.29, 19.75], [-3.22, -5.95, 19.25], [-4.8, -3.85, 18.72], [-5.35, -6.15, 18.25]], "largest_force_eV_per_A": 0.041}, "notes_on_the_results": {"warnings": ["YSb has few states at its Fermi level, which its faces, strain or doping can therefore move, and it's calculated without spin–orbit coupling."]}, "run_times": ["structure search with the learned potential PET-MAD and D3 (192 atoms): 294 s on 16 vCPUs (AMD EPYC).", "r²SCAN+rVV10 relaxation of a slab in our DFT code, 3 runs (64 to 192 atoms): 89 to 932 s each on 16 vCPUs (AMD EPYC).", "r²SCAN+rVV10 single point of a slab in our DFT code (192 atoms): 339 s on 60 vCPUs (AMD EPYC).", "r²SCAN+rVV10 single point of a slab in our DFT code, 2 runs (64 to 128 atoms): 80 to 474 s each on 16 vCPUs (AMD EPYC)."]}